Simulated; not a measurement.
{"formula": "SbO(AsO4)", "space_group": "C2/c", "property": "Seebeck coefficient against doping and temperature", "of": {"carriers": "holes"}, "method": {"name": "Boltzmann equation at a constant relaxation time, on r²SCAN's bands with spin–orbit coupling", "program": "The DFT code and BoltzTraP2 26.3.1", "known_error": "In our only tests with gaps over 1 eV in r²SCAN, on three oxides and TiCoSb, whose gaps reach 2.2 eV, it fell short of all 14 measured coefficients, typically by a third."}, "notes": ["BoltzTraP2 interpolated the bands from 172 k-points that symmetry leaves distinct, and misses further points near the edges by about 1 meV.", "Each mass is that of one parabolic band with as many holes and the same conductivity or Seebeck coefficient.", "The values without an axis are for grains of all orientations side by side. In so low a symmetry the axes are the conductivity's principal ones, which are found anew at each doping and temperature.", "While one sign of carrier conducts, the coefficient depends on how the relaxation time changes with energy, and not on its length. The second set of values has scattering in proportion to the density of states, which in doped crystals missed measurements by more, nearly always falling short, and sometimes had the wrong sign.", "Doping only moves the Fermi level in the static crystal's bands, which is crude at 10²¹ per cm³. Phonon drag and polarons are left out, and whether the crystal can be so doped or so heated isn't calculated.", "The remaining notes are on the crystal's structure and ground state.", "The gap in r²SCAN is typically 20 to 30% too narrow, by our tests."], "caution": "Some of these results are doubtful; see the notes after them.", "structure": {"cell": {"a": 6.75, "b": 8.569, "c": 7.14, "beta": 114.5}, "sites": [["Sb", "4a", 0, 0, 0], ["As", "4e", 0, 0.3209, 0.25], ["O", "4e", 0, 0.9178, 0.25], ["O", "8f", 0.1112, 0.2089, 0.1239], ["O", "8f", 0.1908, 0.4342, 0.4252]], "relaxed_in": "r²SCAN", "starting_structure": "a calculated one from the Open Quantum Materials Database"}, "values": {"net_doping_per_cm3": [1e+18, 1e+19, 1e+20, 1e+21], "seebeck_coefficient_microvolt_per_K": {"300 K": [740, 542, 346, 157], "600 K": [799, 601, 402, 204], "900 K": [834, 635, 437, 238]}, "seebeck_coefficient_with_scattering_by_density_of_states_microvolt_per_K": {"300 K": [647, 449, 258, 110], "600 K": [753, 555, 358, 168], "900 K": [801, 602, 404, 209]}, "seebeck_coefficient_by_axis_microvolt_per_K": {"best conducting": {"300 K": [733, 535, 339, 151], "600 K": [790, 591, 393, 194], "900 K": [821, 623, 424, 225]}, "second": {"300 K": [759, 561, 364, 176], "600 K": [820, 622, 423, 225], "900 K": [854, 656, 457, 259]}, "third": {"300 K": [739, 540, 344, 154], "600 K": [797, 599, 401, 202], "900 K": [839, 641, 442, 245]}}, "conductivity_over_relaxation_time_1e18_per_ohm_m_s": {"300 K": [0.0063, 0.063, 0.62, 5.5], "600 K": [0.0043, 0.043, 0.43, 3.9], "900 K": [0.0031, 0.031, 0.31, 2.9]}, "conductivity_over_relaxation_time_by_axis_1e18_per_ohm_m_s": {"best conducting": {"300 K": [0.012, 0.12, 1.1, 10], "600 K": [0.0076, 0.076, 0.75, 6.8], "900 K": [0.0052, 0.052, 0.52, 4.8]}, "second": {"300 K": [0.0043, 0.043, 0.43, 4.0], "600 K": [0.0035, 0.035, 0.35, 3.3], "900 K": [0.0028, 0.028, 0.28, 2.7]}, "third": {"300 K": [0.0027, 0.027, 0.27, 2.4], "600 K": [0.0018, 0.018, 0.18, 1.7], "900 K": [0.0013, 0.013, 0.13, 1.3]}}, "fermi_level_below_the_valence_band_top_eV": {"300 K": [-0.15, -0.09, -0.03, 0.04], "600 K": [-0.37, -0.26, -0.14, -0.01], "900 K": [-0.61, -0.44, -0.26, -0.07]}, "conductivity_mass_in_electron_masses": {"300 K": [4.5, 4.5, 4.6, 5.1], "600 K": [6.5, 6.6, 6.6, 7.1], "900 K": [9.1, 9.1, 9.1, 9.7]}, "seebeck_mass_in_electron_masses": {"300 K": [6.7, 6.8, 6.8, 6.5], "600 K": [5.3, 5.3, 5.3, 5.0], "900 K": [4.6, 4.6, 4.6, 4.4]}, "highest_power_factor_over_relaxation_time_1e10_W_per_m_K2_s": {"300 K": 14, "600 K": 16, "900 K": 16}, "doping_at_that_power_factor_per_cm3": {"300 K": 8e+20, "600 K": 1e+21, "900 K": 1e+21}, "seebeck_coefficient_at_that_power_factor_microvolt_per_K": {"300 K": 176, "600 K": 204, "900 K": 238}, "gap_of_these_bands_eV": 2.87}, "ground_state": {"method": "r²SCAN", "program": "dft", "energy_above_hull_meV_per_atom": 9, "magnetic_order": "none"}, "notes_on_the_results": {"notes": ["The bands have a gap of 2.87 eV, against a gap of 2.87 eV without spin–orbit coupling.", "Within 0.3 eV of their top, the valence bands have maxima at Γ (one valley) and at a point near k = (0.58, 0, 0.17) (2 valleys, 0.16 eV lower). Here k is in the reciprocal axes of the conventional cell. Valleys with a barrier of under 15 meV between them count as one.", "The highest power factor is sought among the dopings of 10¹⁷ to 10²¹ per cm³ that give the coefficient the carriers' own sign, and leave the Fermi level within 0.5 eV of the gap. At 600 and 900 K it is still rising at one of those limits.", "The remaining notes are on the crystal's structure and ground state.", "The crystal lies 9 meV per atom above another structure of this formula, one from the Materials Project in space group P2_12_12_1."]}, "run_times": {"this_property": ["r²SCAN+SOC single point with band energies, 3 runs (14 atoms, 48 k-points): from 13 s (bands at 88 k-points) to 36 s (bands at 72 k-points) on 16 vCPUs, summing to 79 s.", "BoltzTraP2, band interpolation and Boltzmann transport (14 atoms, 12 bands, 172 irreducible k-points): 9 s on 4 vCPUs (AMD EPYC).", "BoltzTraP2, band interpolation and search for valleys (14 atoms, 12 bands, 172 irreducible k-points): 4 s on 4 vCPUs (AMD EPYC).", "Together these used 22 vCPU-minutes."]}}